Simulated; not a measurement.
{"property": "XPS core-level shifts at a defect", "host": "α-quartz SiO₂", "formula": "SiO2", "space_group": "P3_221", "defect": "F on a site of O next to Hf on a site of Si", "symbol": "F_O–Hf_Si(-1)", "charge": -1, "series": ["Core-level shifts of F in α-quartz SiO₂", "Core-level shifts of Hf in α-quartz SiO₂", "Core-level shifts of the host's atoms around a guest on a site of O next to Hf on a site of Si in α-quartz SiO₂"], "method": "Every value is calculated by DFT, and not measured, in the plane-wave PAW program VASP 6.6.1. The cell has 144 sites, on a lattice from r²SCAN in our DFT code, with one mean-value k-point, a cutoff of 410 eV and the PAW files F, Hf_sv_GW, O and Si_GW. The start is the lowest state of this charge in an earlier search of many sites, shapes and spins, in r²SCAN and HSE06. Its relaxation is in the meta-GGA r²SCAN, as a closed shell. That state's bonds, charges and core levels are used to choose at most three atoms, within 5.5 Å of the defect. On that structure, r²SCAN, the screened hybrid HSE06 and the GGA PBEsol give each one's binding energy as the difference of two total energies (ΔSCF), without and with a whole core hole. Its electron leaves the cell, the valence electrons relax, and the atoms and the other core electrons are held. The hole has no spin, and there is no spin–orbit coupling. Such an energy holds a constant of the PAW file, so only its shift is given, from a reference in the same supercell. Our own code aligns each cell with the perfect one by its far atoms' core levels, and takes out the potential of a charged defect's images, as Kumagai and Oba's point charges (Phys. Rev. B 89, 195205) in the crystal's calculated static permittivity. Bader charges are from critic2, with the smooth valence density summed in the whole density's basins, so they can differ from all-electron ones. The warm-ups start from neutral atoms' density, which in a charged cell draws a harmless warning from VASP's mixer (BRMIX).", "definitions": "A positive shift is to a higher binding energy. It's that between two peaks of one sample, with one Fermi level, in the limit of few defects. A defect that moves the Fermi level also moves all the peaks together, which isn't counted. A charged defect's own potential is counted, with no screening by free carriers or by a nearby defect of the other sign. The initial-state part is from the Kohn–Sham core level in the ground state, and the screening part is the rest, which is negative where the electrons screen the hole better than at the reference. The final state is the one that an SCF with a closed shell reached, and there are no satellites, widths or intensities. Few atoms lie beside a dilute defect, so a shift doesn't show that its peak could be seen. A small v is a vacancy.", "lab_check": "This method missed its lab check, whose mark was a mean miss of 25%. On 36 shifts of a host's atom with one or two known bonds changed, r²SCAN's mean miss was 0.63 eV, or 56% of the measured shifts' mean size (59% in HSE06 and 52% in PBEsol). Of the 34 that were measured at 0.3 eV or more, it gave 33 the right sign and 1 almost no shift, but it gave the smaller shift of Si–H in silicon the wrong sign. All are lines of O, C, Si, Ge or As, so no metal's line was checked, and none was measured at a lone defect in a bulk crystal. They are of the same bond at a surface, at an interface or in a film, where its strain, screening and charge differ. Our shift was too large in 13 of the 14 where our defect was charged (mostly O–H), and too small in 15 of the 22 where it was neutral. On 6 shifts between two forms of a guest, mostly in heavily doped or implanted samples, r²SCAN's mean miss was 2.55 eV (89%), with every sign right. Most of that miss is from two shifts in SiO₂ between forms of opposite charge, which it made about 2.5 times too large.", "known_error": "In our tests in r²SCAN, a cell about twice as large moved 35 shifts at 16 charged defects by a mean 0.02 eV (1.5% of their mean size) and at most 0.08, and 12 shifts at 6 neutral ones by a mean 0.04 eV (6%) and at most 0.15, at a deep defect in silicon. A cutoff of 600 eV with harder PAW files for the light elements moved 20 shifts by a mean 0.01 eV (0.7%). Like atoms' core levels in the perfect cells differ by up to 0.04 eV, and mostly by under 0.01, so a shift of under 0.1 eV means little. Searching 61 defects again, with three times the random moves, found a lower state at 7 of their 183 stable charges (4%).", "notes": ["A list of an atom's neighbours stops at twelve or fourteen, and may skip mere contacts, so more atoms can lie within its range of lengths.", "In our tests on a few gas molecules, this PAW file for Hf, with its frozen core, made Hf 4f shifts from the HfO₂ molecule's line about 0.3 eV (19%) larger than all-electron ΔSCF's in PySCF."], "lines": [{"line": "F 1s", "atom": "F1", "which": "the defect's own F", "neighbours_in_r²SCAN": "1 Hf at 1.97 Å and 1 O at 2.54 Å", "Bader_charge_in_r²SCAN_e": -0.77, "against": "the line of F_O(+1) in the same crystal", "shift_eV": {"r²SCAN": -7.45, "HSE06": -7.49, "PBEsol": -7.21}, "agreement_between_methods": "The three methods agree on the sign. They span 0.28 eV, or 4% of their mean size.", "parts_in_r²SCAN_eV": {"initial_state": -6.69, "screening": -0.76}, "alignment_and_images_included_in_r²SCAN_eV": -1.38, "reference_sites_in_r²SCAN": [{"neighbours": "2 Si at 1.74 to 1.77 Å", "Bader_charge_e": -0.88}]}, {"line": "Hf 4f", "atom": "Hf2", "which": "the defect's own Hf", "neighbours_in_r²SCAN": "3 O at 1.95 to 2.00 Å and 1 F at 1.97 Å", "Bader_charge_in_r²SCAN_e": 2.48, "against": "the line of Hf_Si(0) in the same crystal", "shift_eV": {"r²SCAN": -1.55, "HSE06": -1.56, "PBEsol": -1.49}, "agreement_between_methods": "The three methods agree on the sign. They span 0.07 eV, or 5% of their mean size.", "parts_in_r²SCAN_eV": {"initial_state": -1.3, "screening": -0.25}, "alignment_and_images_included_in_r²SCAN_eV": -0.71, "reference_sites_in_r²SCAN": [{"neighbours": "4 O at 1.92 to 1.93 Å", "Bader_charge_e": 2.58}]}, {"line": "O 1s", "atom": "O4", "which": "the O whose bonds the defect changes most, or one of several such, which is on or near a site of its own, 1.9 Å from the nearest part of the defect", "neighbours_in_r²SCAN": "1 Si at 1.60 Å and 1 Hf at 1.95 Å", "Bader_charge_in_r²SCAN_e": -1.45, "against": "the line of O in the perfect crystal", "shift_eV": {"r²SCAN": -2.09, "HSE06": -2.08, "PBEsol": -2.03}, "agreement_between_methods": "The three methods agree on the sign. They span 0.06 eV, or 3% of their mean size.", "parts_in_r²SCAN_eV": {"initial_state": -1.48, "screening": -0.61}, "alignment_and_images_included_in_r²SCAN_eV": -0.64, "reference_sites_in_r²SCAN": [{"neighbours": "2 Si at 1.61 to 1.62 Å", "Bader_charge_e": -1.62}]}], "structure_in_r²SCAN": {"shape": "One F lies between the sites, with 1 Hf at 1.97 Å, 7 O at 2.54 to 3.02 Å and 4 Si at 2.68 to 3.17 Å. One Hf lies 0.31 Å from a 4-fold site of Si, with 3 O at 1.95 to 2.00 Å and 1 F at 1.97 Å. A 2-fold site of O is empty, 1.66 Å from the F and 1.33 Å from the Hf. Those two atoms are 1.97 Å apart.", "largest_force_eV_per_Å": 0.02, "triplet_above_the_closed_shell_at_this_structure_and_k_point_eV": 3.54, "nearest_and_most_shifted_atoms": {"columns": "atom, x, y and z (Å from the defect's middle), Bader charge (e), and initial-state shift (eV; F 1s, Hf 4f, O 1s and Si 2p) from its own site in the perfect crystal, or for one of the defect's own atoms from its reference", "rows": ["F1 0.704 0.817 0.346 -0.77 -6.69", "Hf2 -0.736 -0.112 -0.627 +2.48 -1.30", "Si3 0.425 -2.111 0.833 +1.96 -2.17", "O4 -2.024 1.166 0.078 -1.45 -1.48", "O5 0.050 0.477 -2.326 -1.45 -1.52", "O6 -1.991 -1.436 -1.441 -1.49 -1.80", "O7 2.090 1.856 2.205 -1.61 -0.85", "O8 1.961 -1.898 1.446 -1.63 -1.24", "O9 3.222 1.112 -0.195 -1.61 -0.84", "O10 -0.471 2.673 1.730 -1.61 -0.93", "Si11 0.575 1.987 2.757 +3.23 -0.70", "O12 -0.402 -2.698 2.160 -1.62 -1.19", "Si13 3.026 2.236 0.942 +3.23 -0.68", "O14 0.537 -3.424 -0.167 -1.63 -1.34", "O15 0.548 2.992 -1.578 -1.62 -0.81", "O16 0.030 0.552 3.283 -1.62 -0.67", "Si17 -1.938 -2.471 -2.646 +3.22 -1.15"]}, "references": {"F_O(+1)": "One F lies on a 2-fold site of O, with 2 Si at 1.74 to 1.77 Å.", "Hf_Si(0)": "One Hf lies on a 4-fold site of Si, with 4 O at 1.92 to 1.93 Å."}, "primitive_cell_Å": ["4.9192 0.0000 0.0000", "-2.4596 4.2602 0.0000", "0.0000 0.0000 5.4160"], "supercell_matrix": [[-2, 1, 0], [-2, -3, 0], [2, 1, 2]], "nearest_image_Å": 13}, "run_times": ["r²SCAN relaxation in VASP, with core levels and a triplet's single point, 2 runs (144 atoms): 718 to 1,418 s each on 16 vCPUs (AMD EPYC).", "r²SCAN relaxation of the perfect cell in VASP, with core levels and Bader charges (144 atoms): 271 s on 16 vCPUs (Intel Xeon).", "r²SCAN relaxation in VASP, with core levels, a triplet's single point and Bader charges (144 atoms): 820 s on 16 vCPUs (AMD EPYC).", "r²SCAN single point in VASP, and its Bader charges in critic2, 4 runs (144 atoms): 191 to 305 s each on 16 vCPUs (AMD EPYC).", "r²SCAN single points without a core hole and with each, in VASP, from a semilocal warm-up, 4 runs (144 atoms): 193 to 1,300 s each on 16 vCPUs (AMD EPYC).", "HSE06 single point without a core hole, in VASP, from a semilocal warm-up, 4 runs (144 atoms): 603 to 743 s each on 16 vCPUs (AMD EPYC, Intel Xeon).", "HSE06 single point with a core hole, in VASP, from a semilocal warm-up, 6 runs (144 atoms): 777 to 1,044 s each on 16 vCPUs (AMD EPYC, Intel Xeon).", "PBEsol single points without a core hole and with each, in VASP, from a semilocal warm-up, 4 runs (144 atoms): 118 to 480 s each on 16 vCPUs (AMD EPYC).", "PBEsol single point without a core hole, in VASP, from a semilocal warm-up (144 atoms): 74 s on 16 vCPUs (Intel Xeon)."]}